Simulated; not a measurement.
{"formula": "YAsO4", "space_group": "I4_1/amd", "property": "relaxed structure and ground state", "method": {"name": "PBE", "program": "dft", "in_general": "The crystal is relaxed with density functional theory in a plane-wave PAW code, using PBE, a GGA functional, with spin. DFT starts from a learned potential's guess (PET-MAD or PET-OMat) where that lies near the starting structure, and from the starting structure too where the guess goes far. A few collinear magnetic orders are tried wherever a moment survives, and the relaxation keeps the starting symmetry unless such an order lowers it. All this is at 0 K, for perfectly ordered crystals, without zero-point energy, spin–orbit coupling, a Hubbard U or long-range dispersion forces."}, "values": {"volume_Å3_per_atom": 13.49, "density_g_per_cm3": 4.67, "formation_energy_eV_per_atom": -2.376, "band_gap_eV": 3.85, "least_direct_gap_eV": 3.85, "magnetic_order": "none"}, "structure": {"origin_choice": 2, "cell": {"a": 7.145, "c": 6.341}, "sites": [["Y", "4a", 0, 0.75, 0.125], ["As", "4b", 0, 0.25, 0.375], ["O", "16h", 0, 0.0691, 0.1985]], "relaxed_in": "PBE", "starting_structure": "a calculated one from the Materials Project", "before_relaxation": {"space_group": "I4_1/amd", "origin_choice": 2, "cell": {"a": 7.068, "c": 6.311}, "sites": [["Y", "4a", 0, 0.75, 0.125], ["As", "4b", 0, 0.25, 0.375], ["O", "16h", 0, 0.0682, 0.2]]}}, "notes_on_the_results": {"notes": ["Relaxed YAsO₄: space group I4_1/amd, 12 atoms in the primitive cell, 13.49 Å³ per atom, 4.67 g/cm³", "Neighbours: Y has 8 O (4 at 2.33 and 4 at 2.42 Å). As has 4 O at 1.71 Å [AsO₄ tetrahedron, angles 98 to 115°]. O has 1 As at 1.71 Å and 2 Y at 2.33 and 2.42 Å. The shortest Y–Y distance is 3.91 Å.", "Formation energy: −2.376 eV per atom, from hcp Y (space group P6_3/mmc), grey As (space group R-3m) and O₂ molecules.", "Magnetism: no moments survive from a start with parallel spins.", "Band gap (PBE): 3.85 eV, direct, at Γ. The valence bands are as high at a point near k = (0, 0, 0.22), to within 0.01 eV. Here k is in the reciprocal axes of the conventional cell."]}, "run_times": {"this_calculation": ["PBE single point, 2 runs (12 atoms): 5 s (4×4×4 k-mesh, spin-polarised) and 12 s (256 k-points) on 4 vCPUs (AMD EPYC).", "PBE relaxation (12 atoms, 4×4×4 k-mesh, 6 steps): 6 s on 4 vCPUs (AMD EPYC).", "PBE single point with band energies, 2 runs (12 atoms, 4×4×4 k-mesh): 3 s (bands at 9 k-points) and 11 s (bands at 61 k-points) on 4 vCPUs (AMD EPYC).", "Together these used 2.5 vCPU-minutes."]}}